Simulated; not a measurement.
{"material": "amorphous SiO₂/largely crystalline HfO₂ with an oxide layer of 50% Na and 50% Nb", "family": "dipole layers between amorphous silica and largely crystalline hafnia", "design": {"dopant": "Na", "codopant": "Nb", "share": 50}, "added_cations_1e14_per_cm2": {"Na": 3.63, "Nb": 3.63}, "method": "Learned potentials made this structure. NEP89 quenched the two films, and PET-MAD relaxed them, and then, with every mass set to 25 u, melted the middle of the stack at 5000 K, held it at 3200 K for 4.5 ps, cooled it to 1400 K in 9 ps and then to 100 K, and relaxed it. r²SCAN in our DFT code at 500 eV (PAW, Γ point, dipole correction) then relaxed it for up to 12 steps, towards 0.12 eV/Å. Atoms tagged 0 stayed where the potentials put them, and those tagged 2 moved as one body. The undoped stacks' and crystalline oxides' values were calculated beforehand in our DFT code, with the same PAW files. A threshold shift is the vacuum step of a blank, which is the same stack with a layer of HfO₂, less this stack's.", "check_against_measurements": {"summary": "This method missed its check against measured shifts twice. At first, against the stack with no layer, only three of La, Al, Y, Mg and Sc had the right sign, where four were asked. The blank was brought in after that, and Ti, Ta, Sr and three lanthanides were tried, the last with Y standing in for them in the melt. Differences between layers were then 0.32 V off (root mean square), where 0.25 was allowed and predicting no change gives 0.44. Against the blank, ten of the 11 shifts were too negative, and two of the three measured as positive weren't reproduced. The most negative shift was about twice the largest reported for it, and for the four new elements with negative measured shifts, differences were no better than predicting none. So the check supports a large change's direction, and not its size. Most measured doses are unknown, and two values are inferred from abstracts. The other elements, and the gap, thickness and energy, are unchecked.", "properties": {"threshold shift": {"bar": "missed, with differences between layers 0.32 V off, where 0.25 was allowed and predicting no change gives 0.44, and two of three measured positive shifts not reproduced", "least_change_taken_as_resolved": "0.75 V"}}}, "limits": "There is no silicon channel, gate metal or fixed charge, and the layer was put at the interface by hand. The potentials have no explicit long-range electrostatics. PET-MAD's energies favour large dipoles more than r²SCAN's do, so it probably exaggerates differences between layers. The slab's free faces can set its gap. The melt's height is fixed by an assumed volume for each oxide, which the added thickness mostly repeats.", "zero_of_the_shifts": "The blank only adds HfO₂ to HfO₂, which should shift nothing, yet its vacuum step lies 0.26 ± 0.05 V from that of the stack with no layer, for an unknown cause. So the zero of these shifts is unsure by about that much, and those from the blank were mostly more negative than the measured ones.", "cells": 126, "threshold_shift_V": {"mean": -1.181, "standard_error": 0.086}, "added_thickness_angstrom": {"mean": 2.511, "standard_error": 0.028}, "slab_gap_r2SCAN_plus_HSE06_opening_eV": {"mean": 4.31, "standard_error": 0.046}, "energy_per_cation_from_crystalline_oxide_eV": {"mean": -0.787, "standard_error": 0.034}, "single_cells_shifts_V": [-1.08, -1.99, -0.56, -0.61, 0.43, 1.01, -2.05, -0.99, -1.22, -1.41, -1.14, -1.54, -0.02, -1.53, 0.62, -2.57, -2.94, 0.11, -1.33, -1.27, -0.85, -1.34, -2.14, -1.42, 0.04, -0.98, -1.48, -2.36, -0.85, -0.66, -3.43, -1.26, -0.96, -0.26, -3.2, -0.4, -1.76, -0.61, -1.79, -1.61, 0.15, -4.71, -0.13, -1.59, -0.82, -1.23, -0.08, -1.21, -0.61, -1.2, -0.96, -1.44, -2.29, 0.26, -1.12, -0.08, -0.06, -1.21, -1.67, -1.01, -1.99, -0.62, -1.05, -0.62, -1.73, -0.87, -1.05, -0.39, -0.31, -1.12, -0.44, -1.51, -1.67, -0.5, -1.31, 0.4, -0.76, -1.72, -1.11, -1.75, -2.1, -0.69, -2.02, -1.85, 0.26, -0.04, -1.67, -2.04, -1.88, -1.25, -0.15, -1.54, -0.34, -0.83, -1.49, -0.7, -0.46, -1.6, -2.06, -2.38, -3.57, 0.07, -0.19, -0.16, -0.69, -0.9, -0.32, -2.52, -3.56, -2.12, -2.47, -0.78, 0.34, -1.99, -2.83, -3.19, -1.01, -0.24, -1.13, -0.34, -0.32, -1.78, -1.32, -2.47, -1.76, -0.19], "report": "Means over 126 cells, each ± its standard error. Learned potentials melted, quenched and relaxed them, and r²SCAN relaxed their middles further.\nLeft out: 1 because the gap was under 0.2 eV; 1 because an atom of the melt reached an outer face.\nThreshold shift from the blank: −1.18 ± 0.09 V. Single cells scatter by 0.97 V, with quartiles of −1.74, −1.13 and −0.47 V.\nThat is a dipole of −0.43 ± 0.03 D for each added cation, counted positive where the hafnia's side is positive.\nFrom the stack with no layer, the shift would be −0.92 ± 0.09 V. The check against measurements didn't settle which zero is better.\nFormal ionic charges on the same atoms, with no electronic screening, would give −2.13 ± 0.30 V from the blank.\nIn 3 of the cells, HSE06 at fixed atoms moves the shift by −0.02 ± 0.02 V. That isn't included.\nNo measured shift was compared for Na.\nNo measured shift was compared for Nb.\nNa: effective coordination number 4.1, with Na–O bonds of 2.39 Å. Of its oxygens, 45% also bind Si and 48% Hf. Its depths have a standard deviation of 2.3 Å.\nNb: effective coordination number 4.6, with Nb–O bonds of 1.92 Å. Of its oxygens, 24% also bind Si and 62% Hf. Its depths have a standard deviation of 1.4 Å.\nAgainst the stack with no layer, Si–O–Si bridges change by +0.4 ± 0.2 a cell, and oxygens on just one Si by −0.6 ± 0.4. Against the blank, whose HfO₂ itself opens about two bridges, they change by +2.4 ± 0.2 and −4.7 ± 0.3.\nThickness added to the stack with no layer: +2.51 ± 0.03 Å. The melt was held 2.40 Å taller, by an assumed 33.1 Å³ for each added cation with its oxygen, so this thickness mostly repeats an input.\nGap of the whole slab: 4.31 ± 0.05 eV, against 5.10 in the blank. It is r²SCAN's mean of 3.21 eV, plus the 1.10 eV that HSE06 adds in 3 of the cells.\nIn r²SCAN the highest filled state lies 94% on O, with 37% in the two unmelted outer layers. In r²SCAN the lowest empty state lies 56% on Nb, 36% on O, with 7% in the two unmelted outer layers. A state's shares are as our DFT code divides it among the atoms, and another division would give other shares.\nEnergy to take in a cation from Na₂O (space group 225, relaxed in r²SCAN in VASP) and Nb₂O₅ (space group 15, relaxed in r²SCAN in VASP): −0.79 ± 0.03 eV. It includes what the fast quench leaves in the glass.\nr²SCAN's root mean square force on the melted atoms was 0.26 eV/Å before it relaxed them. The largest force left in a cell has a median of 0.10 eV/Å, and is at most 1.51.", "run_times": ["melt and quench of 2 cells with the learned potential PET-MAD, 64 runs (164 atoms): 2,143 to 8,063 s each on 4 vCPUs (AMD EPYC, Intel Xeon).", "r²SCAN relaxation in our DFT code, 127 runs (164 atoms): 98 to 1,112 s each on 16 vCPUs (AMD EPYC, Intel Xeon).", "HSE06 single point in our DFT code, 3 runs (164 atoms): 463 to 929 s each on 16 vCPUs (AMD EPYC, Intel Xeon)."]}